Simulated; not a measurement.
{"formula": "Cs2LiInSb2", "space_group": "Ibam", "property": "band gap", "method": {"name": "HSE06, without phonons or spin–orbit coupling, but for the values that name the coupling", "program": "dft", "known_error": "In our tests on 150 semiconductors to which it gave 1 to 4 eV, HSE06 missed the measured gap by 0.3 eV on average, and was up to about 1 eV too narrow in ionic ones."}, "notes": ["The change that spin–orbit coupling makes to the gap is from HSE06 made self-consistent with it.", "In our tests on 16 gaps under 4 eV, HSE06 with the coupling was 0.2 eV narrower than measured on average, and it can be 1 eV narrower in an ionic crystal.", "Coordinates of k are in the reciprocal axes of the conventional cell."], "values": {"band_gap_eV": 1.03, "gap_type": "indirect", "valence_top_at": "zone-boundary point k = (0, 1, 0)", "conduction_bottom_at": "Γ", "least_direct_gap_eV": 1.13, "least_direct_gap_at": "Γ", "band_gap_with_spin_orbit_eV": 0.83, "least_direct_gap_with_spin_orbit_eV": 0.94}, "structure": {"cell": {"a": 7.05, "b": 17.342, "c": 7.106}, "sites": [["Cs", "8j", 0.2389, 0.1738, 0], ["Li", "4a", 0, 0, 0.25], ["In", "4b", 0.5, 0, 0.25], ["Sb", "8j", 0.2388, 0.4096, 0]], "relaxed_in": "r²SCAN+rVV10", "starting_structure": "a calculated one from the Alexandria database"}, "ground_state": {"method": "r²SCAN+rVV10", "program": "dft", "energy_above_hull_meV_per_atom": 0, "band_gap_eV": 0.76, "band_gap_with_spin_orbit_eV": 0.61, "magnetic_order": "none"}, "run_times": {"this_property": ["HSE06 single point with band energies, 2 runs (12 atoms): 17 s (9 k-points, bands at 1 k-point) and 42 s (32 k-points, bands at 5 k-points) on 16 vCPUs (Intel Xeon).", "HSE06+SOC single point with band energies (12 atoms, 9 k-points, bands at 1 k-point): 74 s on 16 vCPUs (Intel Xeon).", "Together these used 35 vCPU-minutes."]}}